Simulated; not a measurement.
{"step": "cyclo[CH2CH2CH2CH2CH]* → cyclo[CH2CH2CH2CHCH]* + H*", "face": "β-Mo₂N(001)", "about": "Part of a network of reactions for the thermal atomic layer deposition of Mo2N on itself. The slab was cut from the crystal at rev-vdW-DF2's lattice (a = 4.244, c = 7.987 Å), and is 10.3 Å thick, with its lowest 67% of atoms held and Mo and N outermost. In rev-vdW-DF2 it had the lowest surface energy of 12 endings with the film's own formula, of 8 low-index faces that aren't polar, each in its smallest cell. In rev-vdW-DF2's tests of this slab with Cl, CO and an adatom, a finer k-mesh than the energies' moved an energy of adsorption by up to 0.03 eV (1.3%), a wider cell (where the site was the same) by 0.01 eV (0.4%), and more held layers by 0.01 eV (0.6%), where the percentages are of those energies' mean size. In rev-vdW-DF2 3.5% of the bulk crystal's phonon modes are imaginary, down to 125i cm⁻¹, so it may distort, though this slab didn't. By that functional's static energies this ending would take up more N wherever the film is stable, so a lone fragment here binds to a face that would probably be partly covered. Vibrations are taken on a rigid slab, so by the reduced mass the stretch of a bond to one of its N, other than H's, can be a quarter or more too low. The film is taken to be this form of the crystal, though it may grow in another, or be amorphous.", "method": "Plane-wave PAW DFT in our DFT code. rev-vdW-DF2 made the structures and vibrations, from starts that learned potentials proposed, and r²SCAN+rVV10, optB88-vdW and RPBE are single points on those structures. optB88-vdW is close kin to rev-vdW-DF2, so their agreement shows little, and RPBE has no dispersion, so it binds large fragments too weakly. A star marks what is adsorbed. Each fragment is alone in its cell on a clean face, where a film that grows is crowded and rough. Energies are electronic, with no zero-point energy unless they say so. The slab is Mo72N36, with its lowest 72 atoms held, in a cell of 1.08 nm² by 27.5 Å, with a dipole correction. Its k-mesh is 2×2 shifted for structures and 3×3 shifted for energies, which are extrapolated from a Gaussian smearing of 0.2 eV. Each energy had a search for lower electronic states. rev-vdW-DF2's also tested for a magnet, and the other methods have spin only where it found one. Wavenumbers are with the slab held still, so by the reduced mass the stretch of a bond to one of its atoms is too low, by up to about half where that atom is much the lighter. Reactants and products are each at their lowest found, and apart, from runs that aren't among those timed here. Atoms count as bonded within 1.22 times the sum of their covalent radii plus 0.1 Å, and hollows of different stacking aren't told apart.", "search": "The learned potential PET-MAD began 18 scans and 40 guesses with the bonds half made, and refined the lowest, which it also tried at 24 other places. Another learned potential climbed from 32 copies of the lowest tops. DFT tried 3 of the lowest paths, and a lower one may exist. Moves between sites and conformers are taken to be faster than the step. One calculator jumped between all these structures, which is the likely cause of any warning on its trajectory's energy.", "known_errors": ["Against 15 barriers of small molecules on Ru, Rh, Ir and NiAl, derived from measurements (three are those of functionals that match molecular beams, one of them RPBE), the mean absolute error was 0.41 eV (46% of the mean size) in rev-vdW-DF2, 0.50 (55%) in r²SCAN+rVV10, 0.35 (39%) in optB88-vdW and 0.16 (18%) in RPBE. On average rev-vdW-DF2 put the 7 from the gas 0.56 eV (77%) too low, the 5 splittings on the surface 0.29 eV (31%) too low and the 3 recombinations 0.28 eV (22%) too high. In rev-vdW-DF2, 29 differences between them of over 0.2 eV (0.87 on average) were 58% off, and 86% had the right sign. So rev-vdW-DF2 missed our pass mark (0.2 eV and 25%, with differences under 50% off and 85% right in sign). RPBE met it. Trends between faces are barely tested. No measured case had a halogen, a precursor or a large ligand, or was on Mo or a silicide.", "A random 162 steps were searched again on PET-MAD alone, about three times as hard and from another seed. In rev-vdW-DF2 its top was over 0.1 eV lower (about 14% of a typical barrier) in 24, and that much higher in 11. Only 10 of the lower ones were converged saddles that lead to the products, and those were at most 0.5 eV lower.", "As a test of the program alone, VASP made r²SCAN+rVV10 single points on the same structures for 1099 steps of smaller fragments without spin. Its barriers differed from our DFT code's by a mean 0.004 eV (0.6% of their mean size), and by at most 0.03."], "outcome": "The top is a saddle that was converged on DFT's forces, with a negative curvature along its mode. DFT relaxations from its two sides gave the structures before and after it. Those could stop at 0.05 eV/Å, so either may be a shelf and no true minimum.", "top_above_the_reactants_eV": {"rev-vdW-DF2": 0.38, "r²SCAN+rVV10": 0.47, "optB88-vdW": 0.49, "RPBE": 0.65, "range": "0.27 eV, 54% of their mean size (0.11 eV without RPBE)"}, "reaction_energy_eV": {"rev-vdW-DF2": -0.41, "r²SCAN+rVV10": -0.37, "optB88-vdW": -0.29, "RPBE": -0.1, "range": "0.31 eV, 106% of their mean size (0.12 eV without RPBE)", "signs": "agree"}, "rates": {"about": "By transition-state theory, at kT/h over the highest in free energy of the top and the two sides, with no tunnelling, diffusion or count of equivalent paths. Where two fragments meet, a constant is per site, and is to be multiplied by both coverages. The adsorbate's atoms vibrate harmonically on a rigid slab, with imaginary modes and those under 50 cm⁻¹ raised to that, which understates the entropy of what is loosely bound.", "°C": [200, 300, 400], "forward": {"rev-vdW-DF2_zero_point_change_to_the_top_eV": -0.12, "rev-vdW-DF2_prefactor_over_the_top_at_300_°C_per_s": "3.4e+12", "log10_rate_constant_per_s": {"rev-vdW-DF2": [9.8, 10.3, 10.7], "r²SCAN+rVV10": [8.7, 9.4, 9.9], "optB88-vdW": [8.6, 9.3, 9.8], "RPBE": [6.9, 7.9, 8.6], "range": [2.9, 2.4, 2.1], "range_without_RPBE": [1.2, 1.0, 0.9]}}, "backward": {"rev-vdW-DF2_zero_point_change_to_the_top_eV": 0.05, "rev-vdW-DF2_prefactor_over_the_top_at_300_°C_per_s": "9.3e+12", "log10_rate_constant_per_s": {"rev-vdW-DF2": [4.0, 5.6, 6.7], "r²SCAN+rVV10": [3.4, 5.1, 6.3], "optB88-vdW": [4.1, 5.7, 6.8], "RPBE": [4.4, 5.9, 7.0], "range": [1.0, 0.8, 0.7], "range_without_RPBE": [0.7, 0.6, 0.5]}}}, "in_rev-vdW-DF2": {"apart": {"cyclo[CH2CH2CH2CH2CH]*": "C to 1 Mo; H to 1 Mo (×2)", "cyclo[CH2CH2CH2CHCH]*": "C to 1 Mo; C to 2 Mo; H to 1 Mo", "H*": "H to 4 Mo"}, "along_the_path": {"before": {"eV_against_the_top_on_the_structures_mesh": -0.23, "parting_C12–H13_Å": 1.18, "bonded": "C to 2 Mo; H to 1 Mo (×2); C to 1 Mo"}, "top": {"eV_against_the_top_on_the_structures_mesh": 0.0, "parting_C12–H13_Å": 1.57, "bonded": "C to 2 Mo; H to 1 Mo (×2); C to 1 Mo"}, "after": {"eV_against_the_top_on_the_structures_mesh": -0.75, "parting_C12–H13_Å": 3.06, "bonded": "C to 2 Mo; H to 1 Mo; C to 1 Mo; H to 4 Mo"}}, "at_the_top": {"bonds_to_the_slab_Å": {"C1–Mo(s)": [2.35, 2.37], "H2–Mo(s)": [2.1], "C12–Mo(s)": [2.3], "H13–Mo(s)": [1.78]}, "own_bonds_Å": {"C1–H2": 1.15, "C1–C3": 1.53, "C3–C6": 1.53, "C6–C9": 1.54, "C1–C12": 1.49, "C9–C12": 1.53}, "bader_charge_e": -0.58, "bader_charges_e": {"C1": -0.3, "C3": 0.04, "C6": 0.04, "C9": 0.05, "C12": -0.13}, "work_function_eV": {"clean": 4.15, "with_it": 3.48}, "d_band_centre_of_the_bonded_atoms_when_clean_eV": -0.3, "largest_move_of_a_slab_atom_Å": 0.22, "wavenumbers_cm-1": "910i 81 96 144 201 238 284 360 466 575 618 691 807 824 892 902 904 980 1016 1052 1070 1079 1124 1164 1187 1198 1225 1253 1276 1298 1399 1418 1430 1698 2468 2734 2755 2899 2931 2971 2991 2993", "structure_Å": "C1 0.00 0.00 1.62; H2 -0.89 0.71 1.78; C3 -0.18 -1.33 2.36; H4 -0.78 -1.14 3.28; H5 -0.73 -2.13 1.82; C6 1.23 -1.75 2.76; H7 1.77 -2.30 1.95; H8 1.25 -2.44 3.61; C9 1.95 -0.41 3.04; H10 1.79 -0.13 4.09; H11 3.03 -0.47 2.87; C12 1.25 0.62 2.14; H13 2.39 1.16 1.23; H14 1.16 1.62 2.57; Mo(s) 1.47 0.50 -0.14; Mo(s) -1.38 0.49 -0.24"}}, "run_times": ["a search for a fragment's poses with the learned potential PET-MAD (122 atoms): 959 s on 16 vCPUs (Intel Xeon).", "a search for a step's saddles with the learned potential PET-MAD (122 atoms): 630 s on 16 vCPUs (AMD EPYC).", "rev-vdW-DF2 search for a saddle and its ends in our DFT code, with the learned potential PET-MAD choosing the steps (122 atoms): 2,103 s on 16 vCPUs (Intel Xeon).", "rev-vdW-DF2 relaxation of a slab in our DFT code (108 atoms): 56 s on 16 vCPUs (AMD EPYC).", "rev-vdW-DF2 single point on a slab in our DFT code, with a search for lower electronic states, 3 runs (108 to 122 atoms): 31 to 2,170 s each on 16 vCPUs (AMD EPYC, Intel Xeon).", "r²SCAN+rVV10 single point on a slab in our DFT code, with a search for lower electronic states, 2 runs (108 to 122 atoms): 227 to 374 s each on 16 vCPUs (AMD EPYC).", "optB88-vdW single point on a slab in our DFT code, with a search for lower electronic states, 2 runs (108 to 122 atoms): 95 to 174 s each on 16 vCPUs (Intel Xeon).", "RPBE single point on a slab in our DFT code, with a search for lower electronic states, 2 runs (108 to 122 atoms): 64 to 122 s each on 16 vCPUs (AMD EPYC, Intel Xeon).", "searches for saddles and their ends with a learned potential, and not DFT (122 atoms): 22 s on one shared H100.", "rev-vdW-DF2 force constants of an adsorbate by finite differences in our DFT code, 3 runs (122 atoms): 795 to 2,077 s each on 16 vCPUs (AMD EPYC, Intel Xeon)."]}